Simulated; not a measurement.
{"formula": "Pt2ZrAl", "space_group": "Pnma", "property": "orbital make-up of the electronic states", "method": {"name": "r²SCAN, with Löwdin's projections of the states", "program": "our DFT code", "known_error": "In our tests on 61 crystals, our DFT code and VASP agreed within 0.05 eV on a centre and 1 point on a share nine times in ten, but another choice of orbitals often changes a share by 10 to 60% of itself, and typically moves a centre by 0.1 eV, or by 0.3 for an early metal's d and 0.7 for a metal's p."}, "notes": ["Our DFT code projects the states on free atoms' orbitals, made orthogonal by Löwdin's method, and our own script averages over energy, so counts and shares are approximate.", "A shell's centre is the mean energy of the middle 80% of its filled states, over all its element's atoms, and its marks are the means around their 10% and 90% points. Its count includes its share of the bonds, so a formally empty shell has one too.", "Energies are from the Fermi level, and states are counted down to −12 eV, or −17 for Zr 4d and Al 3p. A shell may have gaps between its marks, so its centre is a mean and needn't be a level. Weight in a distant band can pull a mark far out, and the centre too.", "Densities of states are of both spins, and are converged to about 5%, except beside narrow peaks and in dips. Those at the Fermi level are averaged over about 0.1 eV, so beside a steep edge they take in its tail.", "The rest of the states lies in shells that aren't named, such as most elements' outer s, or in no orbital, as between the atoms. Most metals' empty p shells aren't projected on, so their neighbours' counts and shares take in part of that weight.", "These states are calculated without spin–orbit coupling, which would split Pt 5d."], "structure": {"cell": {"a": 7.075, "b": 6.995, "c": 5.429}, "sites": [["Pt", "8d", 0.194, 0.0487, 0.0806], ["Zr", "4c", 0.0393, 0.25, 0.6497], ["Al", "4c", 0.3958, 0.25, 0.3527]], "relaxed_in": "r²SCAN", "starting_structure": "a calculated one from the Alexandria database"}, "values": {"filled_shells": {"Pt 5d": {"electrons_per_atom": 9.0, "centre_eV": -3.9, "lower_mark_eV": -5.7, "upper_mark_eV": -2.0}, "Zr 4d": {"electrons_per_atom": 2.9, "centre_eV": -2.7, "lower_mark_eV": -6.0, "upper_mark_eV": -0.4}, "Al 3p": {"electrons_per_atom": 2.4, "centre_eV": -3.91, "lower_mark_eV": -7.0, "upper_mark_eV": -0.7}}, "states_at_the_fermi_level_per_eV_per_atom": 0.32, "mean_states_per_eV_per_atom_in_ranges_from_the_fermi_level": {"−1.5 to 0 eV": 0.51, "−0.3 to 0 eV": 0.47, "0 to 0.3 eV": 0.36, "0 to 1.5 eV": 0.49}, "shares_at_the_fermi_level_percent": {"Zr 4d": 45, "Pt 5d": 21, "Al 3p": 16, "the rest": 18}, "states_at_the_fermi_level_per_eV_per_atom_of_its_element": {"Pt 5d": 0.14, "Zr 4d": 0.58, "Al 3p": 0.21}}, "ground_state": {"method": "r²SCAN", "program": "our DFT code", "energy_above_hull_meV_per_atom": 102, "magnetic_order": "none"}, "notes_on_the_results": {"notes": ["Within 1.5 eV of the Fermi level the density of states, per eV and atom and averaged over about 0.1 eV, is highest (0.81) at +1.35 eV. Within 1.5 eV of the Fermi level it is lowest (0.31) at +0.65 eV.", "The remaining notes are on the crystal's structure and ground state.", "The crystal lies 102 meV per atom above another structure of this formula, one from our own calculations in space group P6_3/mmc."]}, "run_times": {"this_property": ["Our DFT code, r²SCAN single point with density of states (16 atoms, 175 k-points, 1,200-point k-mesh for the density of states): 62 s on 16 vCPUs (Intel Xeon)."]}}